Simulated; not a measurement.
{"formula": "YbTaO4", "space_group": "C2/c", "property": "magnetic ordering temperature, exchange couplings and magnons", "method": {"name": "r²SCAN fit to collinear orders' energies, with a classical Monte Carlo", "program": "The DFT code and UppASD 6.0.2", "known_error": "Our tests had too few crystals with such spins to give its error."}, "notes": ["These values belong to the calculated collinear order, which may well not be the real one, and another order would have others.", "The couplings are from the energies of collinear orders, with the relaxed crystal held. 16 runs were made, in cells of up to 24 atoms. The k-meshes have 63 to 144 points.", "The Curie–Weiss temperature is much rougher than an ordering temperature, and can have the wrong sign where couplings compete.", "With the same couplings, quantum spins S would have mean-field and Curie–Weiss temperatures (S + 1)/S times as large as these classical ones.", "The remaining notes are on the crystal's structure and ground state.", "r²SCAN binds trivalent Yb too weakly, by about 0.6 eV for each Yb atom beyond its usual error, and divalent YbCl₂ by 0.4, in our tests against measurement. It also puts Yb's filled 4f levels too high, which narrows the gap of a compound of divalent Yb or closes it.", "Beside the open 4f shell of trivalent Ce, Eu or Yb, the gap in r²SCAN usually opens at the 4f levels, and was 4 to 8 times too narrow in our tests on five oxides.", "With spin–orbit coupling a gap in r²SCAN is usually too narrow, so it needn't be nearer the real one than the gap without.", "r²SCAN can choose the wrong magnetic order, or give one to a crystal that really has none."], "caution": "The crystal's structure or ground state is in some doubt; see the notes after the results.", "structure": {"cell": {"a": 6.937, "b": 10.814, "c": 5.037, "beta": 131.05}, "sites": [["Yb", "4e", 0, 0.1308, 0.25], ["Ta", "4e", 0, 0.6038, 0.25], ["O", "8f", 0.1614, 0.2876, 0.6629], ["O", "8f", 0.2448, 0.4693, 0.2149]], "relaxed_in": "r²SCAN", "starting_structure": "a calculated one from the Materials Project"}, "values": {"curie_temperature_K": null}, "ground_state": {"method": "r²SCAN", "program": "dft", "energy_above_hull_meV_per_atom": 0, "magnetic_order": "ferromagnetic", "kind_of_order_is_decided_in_this_method": false}, "notes_on_the_results": {"notes": ["Because of the f moments of Yb, none of the figures below is given as a value.", "They are fitted to E = −Σ J e·e over pairs of unit vectors, so a positive J favours parallel spins. There are 7 couplings, out to 6.4 Å, which take in those of longer bonds. Of the couplings, 1 is too small to tell from none, and taken as none. The fit has no separate term for one bond within that reach, at 6.43 Å, so its coupling is either missing or taken in by others. The fit misses the energies by 0.02 meV per spin, where those energies span 0.36 meV per spin. The spins are Yb 1.0 μB, by the orders' net moments. Spin–orbit coupling is left out, and the functional describes the f moments of Yb badly, so what follows may be far from the truth.", "The chief couplings in meV, each with the first atom's number of such neighbours: Yb–Yb +0.13 (2 at 3.68 Å), +0.02 (2 at 3.79 Å), +0.03 (2 at 5.25 Å), −0.02 (2 at 6.04 Å), +0.03 (2 at 6.29 Å), +0.01 (4 at 6.42 Å).", "All of one atom's couplings add up to: Yb +0.42 meV.", "Cooled in UppASD, the model ends in a spiral with a period of about 23 Å, under 0.01 meV per spin below this order. That gain is 0.6% of the cooled state's energy. In that state the Yb–Yb pairs at 6.04 Å that are parallel in this order have a mean cosine of +0.30, and the Yb–Yb pairs at 6.42 Å that are parallel in this order have a mean cosine of +0.83. The gain is under twice what the fit misses its own energies by, so it doesn't show which state is really lower.", "In a classical Monte Carlo (UppASD) the cooled state orders at 0.86 K, against 1.6 K in mean field. That state isn't the collinear order that was calculated. The Curie–Weiss temperature is +1.6 K for these classical spins.", "The remaining notes are on the crystal's structure and ground state.", "The magnetic order is undecided, since the lowest states are too close to rank with confidence.", "The gap depends on the order: in r²SCAN and on the same k-points, another state, with opposed spins and no net moment, has a gap that is 0.12 eV wider."]}, "run_times": {"this_property": ["r²SCAN single point, 2 runs (12 atoms, 144 k-points, spin-polarised): 22 to 34 s each on 4 vCPUs (AMD EPYC).", "r²SCAN single point, 14 runs (24 atoms, spin-polarised): from 11 s to 26 s (both of those: 72 k-points) on 16 vCPUs (AMD EPYC), summing to 4.6 min.", "UppASD, classical Heisenberg Monte Carlo temperature scan with the model's ground state and spin waves (2 spins and 14 couplings per cell, supercells of some thousands of spins): 48 s on 16 vCPUs (Intel Xeon).", "Together these used 90 vCPU-minutes."]}}